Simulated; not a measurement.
{"formula": "MoCr2Ga", "space_group": "P4_2/mmc", "property": "relaxed structure and formation energy", "method": {"name": "r²SCAN", "program": "dft", "known_error": "On magnetic metals in our tests, it missed measured formation enthalpies by 0.08 eV per atom and volumes by 2% on average. Its competing phases and elements may have used any of our builds. Put on one zero, their energies agreed within 0.13 meV per atom in nine of ten, but about one magnetic run in fifty ended in another state."}, "notes": ["A learned potential took the relaxation's first steps, and DFT finished it. No distortion of lower symmetry was looked for, except any that an order of spins or orbitals brings, so the crystal may be unstable against one.", "The hull is built from a list of measured and predicted phases of these elements, in the same method. Most of those were relaxed by a learned potential and then loosely by DFT, which in a few left the potential's cell as it was.", "In our tests the cohesive energies of 22 transition metals missed by 0.4 eV per atom on average, and a compound carries its elements' errors in proportion.", "The states at the Fermi level are averaged over about 0.1 eV.", "The formation energy is relative to bcc Mo, antiferromagnetic bcc Cr and α-Ga.", "Our list of phases has no other structure of this formula, so none was compared.", "r²SCAN puts the magnetic metals Cr, Fe and Co too low in energy beside many of their compounds, so one that has been made can seem unstable, most of all where that element is among its competing phases. In our tests, the formation energies of CoSb, Co₂P, Zr₂Co, HfCo₂, FeGe, FeSi and Cr₃Si lay about 0.1 to 0.2 eV per atom above measured ones, but those of Pt's alloys with Cr or Fe (CrPt₃, FePt, FePt₃ and Fe₃Pt) lay about as far below.", "r²SCAN can give a metal moments that are too large, or that the real one lacks, and can choose the wrong order."], "caution": "Some of these results are doubtful; see the notes after them.", "values": {"formation_energy_eV_per_atom": 0.012, "energy_above_hull_meV_per_atom": 123, "cohesive_energy_eV_per_atom": 3.85, "band_gap_eV": 0.0, "states_at_fermi_level_per_eV_per_atom": 0.51, "unenhanced_sommerfeld_coefficient_mJ_per_K2_per_mol_of_atoms": 1.2, "density_g_per_cm3": 8.0, "volume_Å3_per_atom": 14.0, "magnetic_order": "antiferromagnetic", "kind_of_order_is_decided_in_this_method": true, "net_moment_μB_per_formula_unit": 0.0, "dimensions_of_bonding": 3, "is_polar": false, "nearest_neighbours_Å": {"Cr–Cr": 2.38, "Mo–Mo": 2.43, "Cr–Ga": 2.68}, "neighbours": {"Mo": "2 Mo at 2.43 Å (180° apart), 4 Ga at 2.69 Å and 8 Cr at 2.95 Å", "Cr": "6 Cr (1 at 2.38, 1 at 2.42 and 4 at 2.96 Å), 4 Ga (2 at 2.68 and 2 at 2.72 Å) and 4 Mo at 2.95 Å", "Ga": "8 Cr (4 at 2.68 and 4 at 2.72 Å) and 4 Mo at 2.69 Å [icosahedron]"}, "lowest_mixture_of_other_formulas": [{"formula": "Cr4Ga", "space_group": "I4/m", "share_of_atoms": 0.556, "formation_energy_eV_per_atom": -0.062, "structure_is_from": "Alexandria"}, {"formula": "Mo3Ga", "space_group": "Pm-3n", "share_of_atoms": 0.333, "formation_energy_eV_per_atom": -0.187, "structure_is_from": "the Materials Project"}, {"formula": "CrGa", "space_group": "P4/mmm", "share_of_atoms": 0.111, "formation_energy_eV_per_atom": -0.126, "structure_is_by_analogy": true}], "energy_above_that_mixture_meV_per_atom": 123}, "structure": {"cell": {"a": 4.798, "c": 4.864}, "sites": [["Mo", "2e", 0, 0, 0.25], ["Cr", "4k", 0.2521, 0.5, 0.5], ["Ga", "2c", 0, 0.5, 0]], "relaxed_in": "r²SCAN", "before_relaxation": {"source": "a calculated one from the Open Quantum Materials Database", "space_group": "P4_2/mmc", "cell": {"a": 4.684, "c": 4.851}, "sites": [["Mo", "2e", 0, 0, 0.25], ["Cr", "4k", 0.2582, 0.5, 0.5], ["Ga", "2c", 0, 0.5, 0]]}}, "notes_on_the_results": {"notes": ["In its magnetic order, a distortion strains the crystal by up to 0.4%, which is averaged out in the structure that is given."]}, "run_times": {"relaxation_and_ground_state": ["The learned potential PET-OMat, first guess at the structure, which DFT may not use (8 atoms): 10 s on 4 vCPUs (AMD EPYC).", "r²SCAN single point, 29 runs: from 5 s (8 atoms, 320 k-points, light settings) to 87 s (16 atoms, 144 k-points, spin-polarised, light settings) on 4 vCPUs, summing to 9.7 min.", "r²SCAN single point, 4 runs (spin-polarised): from 13 s (8 atoms, 864 k-points) to 43 s (16 atoms, 432 k-points) on 16 vCPUs, summing to 94 s.", "r²SCAN relaxation (8 atoms, 360 k-points, 6 steps): 8 s on 4 vCPUs (AMD EPYC).", "r²SCAN relaxation, 6 runs (spin-polarised): from 10 s (8 atoms, 320 k-points, 7 steps) to 50 s (16 atoms, 192 k-points, 6 steps) on 16 vCPUs, summing to 2.5 min.", "r²SCAN single point with band energies (8 atoms, 864 k-points, bands at 301 k-points, spin-polarised): 30 s on 16 vCPUs (Intel Xeon).", "Together these used 1.9 vCPU-hours."]}}